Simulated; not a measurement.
{"defect": "interstitial In", "place": "6.8 Å into the amorphous InGaZn₄O₇ from interface 1, amorphous InGaZn₄O₇ under amorphous HfO₂", "stack": "amorphous HfO₂ on amorphous InGaZn₄O₇", "series": ["interstitial In in a stack of amorphous HfO₂ on amorphous InGaZn₄O₇, by its depth at interface 1, amorphous InGaZn₄O₇ under amorphous HfO₂"], "model": "The clean cell has 263 atoms and is 11.0 × 11.0 Å in the plane. It repeats 14 Å of amorphous InGaZn₄O₇ and 12 Å of amorphous HfO₂, with no vacuum. The periodic stack has 14 Å of amorphous InGaZn₄O₇ and 12 Å of amorphous HfO₂, with two abrupt interfaces and no hydrogen. Both glasses were melted and quenched together, with walls to keep their cations from mixing, on the learned potential NEP89, and then annealed on the learned potential PET-MAD, while a restraint kept the layers from polarising along the normal. This one was chosen from 10 that r²SCAN relaxed, by their energies, gaps, built-in fields and odd coordinations. r²SCAN aged it by keeping whichever of 560 local disturbances lowered it, and relaxed its atoms and its period at a fixed area. It is one model of many possible local structures.", "method": "Plane-wave PAW DFT in our DFT code, with waves that fade out about a cutoff of 510 eV and end at 561, the one k-point (¼, ¼, ¼) and 0.01 eV of Gaussian smearing. The meta-GGA r²SCAN and the screened hybrid HSE06 each relaxed all the atoms, at a fixed lattice. The learned potential PET-MAD, which knows no charge, relaxed 76 starts near this site and proposed 32 forms. Rough neutral single points, and then the relaxed states' orbitals, suggested which charges could be stable with the Fermi level between about 0.0 and 2.7 eV on HSE06's scale below. No charge past ±4 was tried, nor past ±2 in a cell that differs from the clean one only by an O atom or an added H. r²SCAN relaxed the likeliest forms, and some that were built by rule, with the charge +3, +2, +1 or 0. In each charge that it held, it also relaxed any new form among the lowest two that another learned potential found from those forms and 32 or more distortions. That search had two rounds, whose starts and forms are counted together, repeats included. The second had more and other distortions, and handed up to twice as many forms to r²SCAN. HSE06 relaxed the lowest of them and further starts, with the charge +3 or +2. Each charge's lowest state was then solved again, in every functional, with a free spin and a search for lower electronic states. A charge counts only if it stays at the defect. Its periodic images are removed by this study's own solution of Komsa and Pasquarello's model, with a Gaussian charge and a fitted dipole between layers of calculated permittivity, lined up at the far atoms. As a check, HSE06 relaxed each state again in a cell of twice the area, without that search. A layer's band edges are calculated apart, in the same functional on a k-mesh, and lined up by the potential at its inner atoms. They are the bulk material's, and lack a thin layer's confinement, though a monolayer's are those of the lone sheet. A crystal's have r²SCAN's shift from spin–orbit coupling, which nothing else has, and a glass's lie in the tails of its bands. No energy has vibrations or temperature.", "known_errors": "Against 10 measured levels of dangling bonds at Si and SiC under SiO₂, HSE06 was 0.58 eV off on average (28% of the gap). That failed our check, as it did no better between like cases than predicting no change. On Si its +1/0 levels were on average 0.31 eV too low (28%), and its 0/−1 levels 0.13 eV too high (12%). On SiC those of a C adatom over a second-layer C, which may not be the measured centre, were 2.01 eV too high (62%). Against 46 measured levels of main-group defects in bulk crystals, placed in the middle of such stacks' channels, HSE06 gave a value for 43, and was 0.13 eV off on average (7% of the gap). That missed our marks, but beat predicting no change between like cases. Against 24 measured levels of transition metals placed likewise, HSE06 was 0.18 eV off on average (13% of the gap). That passed our check. Against 9 measured levels in insulators, which are less surely assigned, HSE06 gave a value for 7, and was 0.54 eV off on average (8% of the insulator's calculated gap), mostly too low. That missed our marks, but beat predicting no change between like cases. Against 36 measured valence offsets at insulators, HSE06 was 0.73 eV off on average (36% of their size), mostly too low. That missed our marks, but beat predicting no change between like cases. HSE06's isotropic hyperfine couplings were a median of 22% from 9 measured ones. That missed our marks, but beat predicting no change between like cases. A 4×4 k-mesh moved r²SCAN's formation energies of seven defects by up to 0.03 eV (about 1%) in a stack on Si that is 12 Å wide, and a Si vacancy's by 0.18 eV (about 5%) in one of 11 Å. The search for forms had one round unless the method says two, and it can miss a lower one, above all in a glass. After one round, a harder search put some charge over 0.1 eV lower in r²SCAN in 18 of 70 random defects, by 0.55 eV on average (19% of those formation energies) and up to 1.3. After two, a third round did so in 8 of 50 others, by 0.47 eV on average (23% of those formation energies) and up to 1.0. A state with fewer than two unpaired electrons had our DFT code's light search for lower electronic states, and its standard one lowered none of 180 such states. In 139 defects, VASP's r²SCAN levels on the same structures differed by 0.02 eV on average (0.8% of the first layer's HSE06 gap).", "notes": ["In HSE06 these atoms have left their sites in the clean stack, by up to 3.7 Å: in charge +3, Zn43 and Zn49. The energies and levels of such a charge include that rearrangement.", "In HSE06's charge +3 the stack has rebonded well beyond the defect, and an atom over 5 Å away has moved by over 1 Å. Its energy and levels include that rearrangement.", "In HSE06's charge +3 the added atom has pushed one of the stack's own over 2 Å away. The place given is the added atom's, and the trap may lie several Å from it.", "In HSE06's charge +3 the atoms that have moved or rebonded reach nearly or right across the cell, so that form may need its own periodic images. ", "None of the other charges that were tried gave HSE06 a deep level in that range. This cell can't show a shallow level.", "In HSE06 the valence band of amorphous HfO₂ reaches into the gap of amorphous InGaZn₄O₇, to 0.31 eV, so a level or a Fermi level under that lies in that band."], "conventions": "Edges, levels and orbitals count from each functional's own valence edge of amorphous InGaZn₄O₇, where that layer comes nearest to the defect. A formation energy has the Fermi level there, and exchanges atoms with tetragonal In. A solid element has its r²SCAN structure, a dense k-mesh, and no spin unless it's Cr, Mn, Fe, Co or Ni. A hybrid's energy for a metal is a doubtful zero, as the program often warned there of an unstable state, and its search lowered Co and Ni by 0.1 to 0.3 eV an atom. Atoms keep their numbers in the clean stack. The near atoms' places count from the defect's centre, with z across the layers. Each is at its periodic image nearest that, so a bond may cross the cell's edge. An IAO charge is an atom's charge in our DFT code's intrinsic atomic orbitals.", "band_edges_eV": {"HSE06": {"amorphous InGaZn₄O₇": {"valence": 0.0, "conduction": 2.47}, "amorphous HfO₂": {"valence": 0.31, "conduction": 5.87}}, "HISS": {"amorphous InGaZn₄O₇": {"valence": 0.0, "conduction": 3.4}, "amorphous HfO₂": {"valence": 0.34, "conduction": 6.7}}, "TASK": {"amorphous InGaZn₄O₇": {"valence": 0.0, "conduction": 2.25}, "amorphous HfO₂": {"valence": 0.12, "conduction": 5.43}}, "r²SCAN": {"amorphous InGaZn₄O₇": {"valence": 0.0, "conduction": 1.32}, "amorphous HfO₂": {"valence": 0.16, "conduction": 4.61}}}, "lowest held charges as the Fermi level rises through the gap of amorphous InGaZn₄O₇": {"HSE06": ["+3"], "HISS": ["+3"], "TASK": ["+3"], "r²SCAN": ["+3"]}, "charge_states": [{"charge": "+3", "formation_energy_eV": {"HSE06": -7.02, "HISS": -8.93, "r²SCAN": -4.7}, "in_HSE06": {"net_spin_moment_mu_B": 0, "atoms": [{"atom": "In264", "bonds_angstrom": {"O123": 2.077, "O86": 2.083, "O74": 2.102, "O102": 2.122, "O100": 2.218}, "iao_charge": 1.19}, {"atom": "In13", "bonds_angstrom": {"O121": 2.052, "O223": 2.09, "O128": 2.102, "O103": 2.198, "O73": 2.21}, "iao_charge": 1.09, "iao_charge_in_the_clean_stack": 1.08}, {"atom": "O208", "bonds_angstrom": {"Zn49": 1.96, "Zn60": 1.985, "Zn25": 2.086, "In19": 2.21}, "bond_angles_degrees": [93.6, 96.7, 97.3, 115.7, 119.8, 129.1], "iao_charge": -1.2, "iao_charge_in_the_clean_stack": -1.1}, {"atom": "In15", "bonds_angstrom": {"O240": 2.101, "O83": 2.131, "O123": 2.137, "O111": 2.163, "O109": 2.192}, "iao_charge": 1.07, "iao_charge_in_the_clean_stack": 1.08}, {"atom": "O140", "bonds_angstrom": {"Zn49": 1.931, "Zn43": 2.027, "Zn59": 2.091, "In22": 2.203}, "bond_angles_degrees": [81.8, 84.7, 91.9, 125.4, 128.5, 142.9], "iao_charge": -1.24, "iao_charge_in_the_clean_stack": -1.12}, {"atom": "In21", "bonds_angstrom": {"O230": 2.052, "O98": 2.112, "O137": 2.131, "O100": 2.139, "O240": 2.193}, "iao_charge": 1.1, "iao_charge_in_the_clean_stack": 1.1}, {"atom": "O123", "bonds_angstrom": {"In264": 2.077, "In15": 2.137, "In19": 2.329}, "bond_angles_degrees": [94.5, 110.2, 152.2], "iao_charge": -0.86, "iao_charge_in_the_clean_stack": -0.96}, {"atom": "Zn40", "bonds_angstrom": {"O67": 1.901, "O246": 1.906, "O138": 2.033}, "bond_angles_degrees": [102.1, 121.1, 135.4], "iao_charge": 1.45, "iao_charge_in_the_clean_stack": 1.48}], "new_bonds_angstrom": {"In21–O137": 2.13, "Zn43–O124": 1.99, "Zn47–O118": 2.14, "Zn49–O140": 1.93, "Zn49–O208": 1.96, "Zn49–O235": 1.98, "Zn59–O122": 2.08, "O74–In264": 2.1, "O86–In264": 2.08, "O100–In264": 2.22, "O102–In264": 2.12, "O123–In264": 2.08}, "broken_bonds_angstrom": {"In13–O208": 3.1, "In15–O140": 3.11, "In21–O123": 3.06, "Zn40–O124": 2.54, "Zn43–O235": 3.65, "Zn49–O74": 2.82, "Zn49–O86": 5.21, "Zn49–O102": 4.33, "Zn49–O123": 3.07, "O119–Hf171": 2.99}, "largest_move_of_a_host_atom_angstrom": {"within 5 Å": 3.62, "beyond": 1.78}, "included_correction_for_periodic_images_eV": 0.36, "near_atoms_angstrom": {"In264": [0.0, 0.0, 0.0], "O123": [-1.28, -1.23, 1.08], "O86": [0.81, 1.91, 0.15], "O74": [-1.32, 0.91, -1.36], "O102": [0.61, -1.75, -1.03], "O100": [1.83, -0.41, 1.18], "O98": [-0.2, 1.38, 2.78], "Zn65": [-0.19, 1.33, -2.89], "In19": [-1.02, -3.06, -0.34], "In21": [0.88, -0.41, 3.1], "Zn47": [2.1, -2.45, 0.4], "Ga11": [0.94, 2.49, 1.9], "O109": [-2.58, 1.69, 1.21], "Ga10": [-2.55, 2.05, -0.58], "In15": [-2.39, -0.08, 2.5], "Ga5": [1.12, -1.72, -2.81], "Ga4": [3.29, 0.89, 0.91], "O208": [-2.45, -2.05, -1.69], "Zn49": [-3.59, -0.69, -0.86], "Zn60": [-2.09, -1.07, -3.37], "O240": [-1.08, -0.62, 4.05], "O230": [1.41, -2.37, 3.4], "O140": [-4.43, -1.54, 0.66], "O67": [2.83, -3.64, -1.08], "O128": [-0.4, -4.58, -1.78], "In22": [-3.48, -3.01, 1.99], "O137": [2.42, 0.28, 4.4], "Zn43": [4.8, -1.68, -0.32], "O73": [0.87, -3.18, -3.9], "O111": [-3.32, 1.54, 3.58], "O83": [-3.9, -1.38, 3.25], "Zn25": [-3.93, -3.52, -1.64], "In13": [-1.15, -4.05, -3.67], "O223": [-1.8, -2.43, -4.82], "Zn59": [5.3, -1.17, 2.28], "Zn40": [4.26, -4.58, -0.25], "O103": [-3.13, -4.72, -2.99], "O138": [3.33, -5.44, 1.34], "O246": [-4.98, -5.08, -0.75], "O121": [-1.41, 5.44, -5.04]}}, "higher_forms_without_the_electronic_search": {"r²SCAN": [{"eV_higher": 0.22, "net_spin_moment_mu_B": 0, "new_bonds_angstrom": {"Zn49–O140": 1.93, "Zn49–O208": 1.94, "Zn59–O122": 2.18, "O74–In264": 2.2, "O86–In264": 2.06, "O100–In264": 2.17, "O102–In264": 2.12, "O123–In264": 2.09}, "broken_bonds_angstrom": {"In13–O208": 2.73, "In21–O123": 3.06, "Zn49–O86": 4.42, "Zn49–O102": 3.53}}, {"eV_higher": 1.59, "net_spin_moment_mu_B": 0, "new_bonds_angstrom": {"Ga6–O238": 2.04, "In20–O230": 2.26, "Zn28–O117": 2.07, "Zn53–O240": 2.2, "Zn62–O142": 1.96, "O76–In264": 2.1, "O95–In264": 2.12, "O109–In264": 2.09, "O131–Hf175": 2.48, "Hf181–O237": 2.49, "O216–In264": 2.23}, "broken_bonds_angstrom": {"In15–O111": 2.56, "In20–O261": 3.07, "In21–O240": 3.22, "Zn28–O230": 2.59, "Zn33–O95": 2.84, "Zn44–O216": 3.3, "Zn53–O142": 3.06, "Zn62–O109": 3.74, "O117–Hf182": 3.22, "Hf181–O251": 2.92}}]}}], "charges_tried_and_not_held": {"HSE06": {"+2": "an electron lay in the stack's own empty states, wholly or in part"}, "r²SCAN": {"0": "an electron lay in the stack's own empty states, wholly or in part"}}, "agreement_of_the_functionals": {"formation_energies_of_one_sign": "1 of 1"}, "run_times": ["r²SCAN relaxation in our DFT code, 12 runs (263 to 264 atoms): 108 to 967 s each on 16 vCPUs (AMD EPYC, Intel Xeon).", "search of the defect's forms with the learned potential PET-MAD, 2 runs (264 atoms): 275 to 475 s each on 16 vCPUs (AMD EPYC, Intel Xeon).", "r²SCAN single point with a search for lower states in our DFT code (263 atoms): 173 s on 32 vCPUs (AMD EPYC).", "r²SCAN rough single points on the proposed forms in our DFT code, 8 runs (264 atoms): 192 to 413 s each on 16 vCPUs (AMD EPYC 9755, Intel Xeon).", "relaxations with a learned potential, and not DFT, 4 runs (264 atoms): 5 to 9 s each on one shared H100.", "r²SCAN relaxation in our DFT code, 5 runs (263 to 264 atoms): 18 to 22 s each on one H100.", "r²SCAN single point with a search for lower states in our DFT code (264 atoms): 20 s on one H100.", "HSE06 relaxation in our DFT code, 2 runs (263 to 526 atoms): 42 to 44 s each on one H200.", "HSE06 single point with a search for lower states in our DFT code (263 atoms): 1,211 s on 32 vCPUs (AMD EPYC).", "HSE06 relaxation in our DFT code, 3 runs (264 to 527 atoms): 29 to 98 s each on one H100.", "HSE06 single point with a search for lower states in our DFT code (264 atoms): 63 s on one H100.", "HISS single point with a search for lower states in our DFT code (264 atoms): 81 s on one H100.", "HISS single point with a search for lower states in our DFT code (263 atoms): 1,617 s on 32 vCPUs (AMD EPYC).", "TASK single point with a search for lower states in our DFT code (264 atoms): 19 s on one H100.", "TASK single point with a search for lower states in our DFT code (263 atoms): 174 s on 32 vCPUs (AMD EPYC)."]}